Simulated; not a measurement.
{"formula": "Sc4CoNi2Rh", "space_group": "R-3m", "property": "magnetocrystalline anisotropy and orbital moments", "method": {"name": "r²SCAN with spin–orbit coupling, in the projected form, by second variation, summed by tetrahedra", "program": "dft", "known_error": "On 20 ferromagnetic metals in our tests, given their measured structures and orders, it had the measured easy direction for 16 and the anisotropy constant within a factor of two for 10, but another order can reverse its sign. r²SCAN has no unique form for spins that can tilt. On 60 random magnets with small cells, in the DFT code but with smearing, older PAW data and coarser k-meshes, the spin–orbit part in its multicollinear form, which we trust less, differed from the projected form's by a median of 21%, and had the other sign for 6. In the projected form, second variation came within 10% of self-consistent runs for 56 of the 58 of those that had both."}, "notes": ["The anisotropy is for 0 K, and includes the dipolar energy. We haven't tested the orbital moments against measurements.", "An element's sites are numbered as they come in the structure.", "The remaining notes are on the crystal's structure and ground state.", "r²SCAN puts the magnetic metals Cr, Fe and Co too low in energy beside many of their compounds, so one that has been made can seem unstable, most of all where that element is among its competing phases.", "r²SCAN can give a metal moments that are too large, or that the real one lacks, and can choose the wrong order."], "caution": "Some of these results are doubtful; see the notes after them.", "values": {"anisotropy_constant_MJ_per_m3": 0.0053, "anisotropy_energy_meV_per_magnetic_atom": 0.0014, "easy_axis": "c", "direction_is_clear_of_the_k_point_error": false, "spin_magnetisation_T": 0.17, "orbital_moments_μB": {"spins along c": {"Sc1": -0.007, "Sc2": -0.005, "Co": 0.05, "Ni": 0.033, "Rh": 0.017}, "spins along a": {"Sc1": -0.006, "Sc2": -0.006, "Co": 0.05, "Ni": 0.033, "Rh": 0.016}}}, "structure": {"cell": {"a": 4.487, "c": 21.986}, "sites": [["Sc", "6c", 0, 0, 0.1237], ["Sc", "6c", 0, 0, 0.3738], ["Co", "3a", 0, 0, 0], ["Ni", "6c", 0, 0, 0.2498], ["Rh", "3b", 0, 0, 0.5]], "relaxed_in": "r²SCAN", "starting_structure": "a calculated one from the Alexandria database"}, "ground_state": {"method": "r²SCAN", "program": "dft", "energy_above_hull_meV_per_atom": 19, "magnetic_order": "ferromagnetic", "kind_of_order_is_decided_in_this_method": false}, "notes_on_the_results": {"notes": ["Spin–orbit coupling is added to the collinear state by second variation. In r²SCAN the spin moments within atomic spheres are Sc1 −0.07, Sc2 −0.11, Co 1.46, Ni 0.57, Rh 0.23 μB. The magnetic atoms are taken to be those of Co and Ni.", "The easy axis comes out as c. Spins at right angles to it, along a, cost 0.0014 meV per magnetic atom more, so K = 0.0053 MJ/m³, to within about 0.0079 from the k-points and how they are summed. K is too near its error, so which direction is easier isn't settled.", "In meV per magnetic atom, the energy along a less that along c is made of +0.0030 from spin–orbit coupling in second variation with smearing, −0.0010 from removing the smearing and −0.0005 from the dipolar fields between the atoms (without a sample's shape). Half the change in each element's spin–orbit energy is Sc −0.0001, Co −0.0016, Ni −0.0008, Rh +0.0051. That splits what two elements cause together equally between them, and would add up to the first part if second order were exact.", "Orbital moments are means over a site's atoms, projected on orthogonalised (Löwdin) atomic orbitals, in second variation, and positive where parallel to the atom's spin.", "The anisotropy field 2|K|/M would be 0.077 T and the hardness 0.47, but no field, magnetic hardness or energy product is given as a value, since K's sign isn't settled.", "The dipolar part is summed over the spin density of the run without spin–orbit coupling. It leaves out each atom's field on itself, taking an atom to be all the points that lie nearest to it. With touching spheres as the atoms, it would be −0.0006 meV per magnetic atom, in place of −0.0005.", "In its projected form, r²SCAN sees the spin density only along the direction that is being tested, so a tilt of the spins away from that direction has no exchange field.", "The finest k-mesh has 3,136 points. The directions' energies are summed on it by tetrahedra, which have no smearing but converge more slowly with the k-mesh. The density, the spin and orbital moments and the elements' shares have a Gaussian smearing of 0.1 eV. The PAW data and the cutoff, of 561 eV, are the defaults of the DFT code.", "The remaining notes are on the crystal's structure and ground state.", "The magnetic order is undecided, since the lowest states are too close to rank with confidence."]}, "run_times": {"this_property": ["r²SCAN single point (8 atoms, 392 k-points, spin-polarised): 58 s on 4 vCPUs (Intel Xeon).", "NumPy and SciPy, dipolar sum over the spin density: 9 s on 4 vCPUs (Intel Xeon).", "r²SCAN single point with force-theorem magnetic anisotropy, continued from the converged state, 2 runs (8 atoms, 392 k-points, spin-polarised): 90 s and 5.2 min (3,136-point k-mesh for the non-self-consistent bands) on 4 vCPUs (Intel Xeon).", "Together these used 31 vCPU-minutes."]}}